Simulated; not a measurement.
{"formula": "Ni2Pt6Al", "space_group": "P4_2/mnm", "property": "relaxed structure and formation energy", "method": {"name": "r²SCAN", "program": "our DFT code", "known_error": "On magnetic metals in our tests, it missed measured formation enthalpies by 0.08 eV per atom and volumes by 2% on average. Its competing phases and elements may have used any of our builds. Put on one zero, their energies agreed within 0.13 meV per atom in nine of ten, but about one magnetic run in fifty ended in another state."}, "notes": ["A learned potential took the relaxation's first steps, and DFT finished it. No distortion of lower symmetry was looked for, except any that an order of spins or orbitals brings, so the crystal may be unstable against one.", "The values with spin–orbit coupling rest on a further run, with no atom moved and the spins started along c. All the others leave it out. In our tests on six compounds, our DFT code and VASP differed by 0.01 eV per atom on average in the coupling's effect on the formation energy.", "The hull is built from a list of measured and predicted phases of these elements, in the same method. Most of those were relaxed by a learned potential and then loosely by DFT, which in a few left the potential's cell as it was.", "In our tests the cohesive energies of 22 transition metals missed by 0.4 eV per atom on average, and a compound carries its elements' errors in proportion.", "The states at the Fermi level are averaged over about 0.1 eV.", "A label such as Pt1 counts that element's sites, in the structure's order.", "The formation energy is relative to ferromagnetic fcc Ni, fcc Pt and fcc Al.", "Our list of phases has no other structure of this formula, so none was compared.", "r²SCAN can give a metal moments that are too large, or that the real one lacks, and can choose the wrong order."], "structure": {"cell": {"a": 8.046, "c": 3.907}, "sites": [["Ni", "4f", 0.3212, 0.3212, 0], ["Pt", "4g", 0.3536, 0.6464, 0], ["Pt", "8i", 0.0089, 0.6764, 0], ["Al", "2a", 0, 0, 0]], "relaxed_in": "r²SCAN", "before_relaxation": {"source": "a calculated one from the Alexandria database", "space_group": "P4_2/mnm", "cell": {"a": 8.095, "c": 3.949}, "sites": [["Ni", "4f", 0.3216, 0.3216, 0], ["Pt", "4g", 0.3519, 0.6481, 0], ["Pt", "8i", 0.0092, 0.6764, 0], ["Al", "2a", 0, 0, 0]]}}, "values": {"formation_energy_eV_per_atom": -0.391, "energy_above_hull_meV_per_atom": 11, "cohesive_energy_eV_per_atom": 5.61, "band_gap_eV": 0.0, "states_at_fermi_level_per_eV_per_atom": 0.64, "unenhanced_sommerfeld_coefficient_mJ_per_K2_per_mol_of_atoms": 1.52, "density_g_per_cm3": 17.27, "volume_Å3_per_atom": 14.05, "magnetic_order": "ferromagnetic", "kind_of_order_is_decided_in_this_method": true, "net_moment_μB_per_formula_unit": 2.4, "formation_energy_with_spin_orbit_eV_per_atom": -0.372, "band_gap_with_spin_orbit_eV": 0.0, "states_at_fermi_level_with_spin_orbit_per_eV_per_atom": 0.67, "dimensions_of_bonding": 3, "is_polar": false, "nearest_neighbours_Å": {"Pt–Al": 2.57, "Ni–Pt": 2.63}, "neighbours": {"Ni": "10 Pt at 2.63 to 2.79 Å and 2 Al at 2.82 Å [cuboctahedron]", "Pt1": "2 Al at 2.57 Å, 4 Ni (2 at 2.63 and 2 at 2.79 Å) and 6 Pt (4 at 2.72 and 2 at 2.78 Å) [cuboctahedron]", "Pt2": "1 Al at 2.60 Å, 3 Ni (2 at 2.65 and 1 at 2.66 Å) and 8 Pt at 2.72 to 2.84 Å [cuboctahedron]", "Al": "8 Pt (4 at 2.57 and 4 at 2.60 Å) and 4 Ni at 2.82 Å [cuboctahedron]"}, "shortest_distances_of_other_pairs_Å": {"Ni–Ni": 3.91, "Al–Al": 3.91}, "lowest_mixture_of_other_formulas": [{"formula": "NiPt4Al", "space_group": "Cmmm", "share_of_atoms": 0.667, "formation_energy_eV_per_atom": -0.541, "structure_is_by_analogy": true}, {"formula": "NiPt2", "space_group": "I4/mmm", "share_of_atoms": 0.333, "formation_energy_eV_per_atom": -0.125, "structure_is_from": "Alexandria"}], "energy_above_that_mixture_meV_per_atom": 11}, "notes_on_the_results": {"notes": ["The relaxed crystal is itself among the listed phases, one from Alexandria."]}, "run_times": {"relaxation_and_ground_state": ["The learned potential PET-OMat, first guess at the structure, which DFT may not use (18 atoms): 7 s on 4 vCPUs (AMD EPYC).", "Our DFT code, r²SCAN single point, 2 runs (18 atoms): 19 s (180 k-points, light settings) and 20 s (32 k-points, spin-polarised) on 4 vCPUs (AMD EPYC).", "Our DFT code, r²SCAN single point, 17 runs (spin-polarised): from 9 s (18 atoms, 180 k-points, light settings) to 3.3 min (72 atoms, 64 k-points, light settings) on 16 vCPUs, summing to 12 min.", "Our DFT code, r²SCAN relaxation, 2 runs (spin-polarised, 5 steps): 21 s (18 atoms, 160 k-points) and 82 s (36 atoms, 162 k-points) on 16 vCPUs (AMD EPYC).", "Our DFT code, r²SCAN single point with band energies (18 atoms, 324 k-points, bands at 109 k-points, spin-polarised): 35 s on 16 vCPUs (AMD EPYC).", "Our DFT code, r²SCAN single point with density of states (18 atoms, 108 k-points, 864-point k-mesh for the density of states, spin-polarised): 31 s on 16 vCPUs (AMD EPYC).", "Our DFT code, r²SCAN+SOC single point with density of states (18 atoms, 108 k-points, 864-point k-mesh for the density of states): 2.0 min on 16 vCPUs (Intel Xeon).", "Together these used 4.5 vCPU-hours."]}}